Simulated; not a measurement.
{"material": "RuAl(110) on KCl(110) (rock salt structure)", "family": "metal films on oxides and halides", "design": {"metal": "RuAl(110)", "substrate": "KCl(110)"}, "interface": "RuAl(110) on KCl(110) (rock salt structure)", "metal_structure": "caesium chloride", "model": "A clean film on a clean face, at 0 K. It is strained to a common cell with at least six of its atoms to a layer, and never to a smaller one or a multiple of that, even where the two lattices match, so it usually meets the face at many different sites. The work of adhesion is the work to part them, or twice the metal's surface energy if that is less. The contact angle follows from it by the Young–Dupré equation.", "method": "r²SCAN+rVV10 with PAW at 450 eV, in the DFT code. The learned potential PET-MAD searched for the face's reconstruction and the film's placing, and DFT relaxed the lowest that it found, with the ceramic's lower half held and the film's outer layers rigid. There is no dipole correction. Each material's crystal and surface energy, and an insulator's band edges, were calculated once beforehand, and aren't among this design's timed runs.", "check_against_measurements": {"summary": "The work of adhesion was compared with published wetting, mostly read at second hand (Harding 1970, Ogino 1973, Li 1992, Gladkikh 2015, and others). Nearly all is of liquid drops, whose works were divided by 0.78, the median ratio of the liquids' measured tensions to the calculated surface energies. On 46 pairs, changes were 0.73 J/m² off, against 0.84 for predicting none, but changes of substrate alone were no better than predicting none, and Fe, Co and Ni on silica came out about 1 J/m² too low. So the least change is supported only for a change of metal. A single contact angle, fitted to all pairs, does better, at 0.60. Pairs that reacted in the laboratory were left out, though some are allowed here, such as Ti on MgO. The angle was not scored, and the height and the barrier are unchecked. Three pairs that were found later, on Y₂O₃ and BaTiO₃, were missed by 0.4 to 0.6 J/m², and leave those figures nearly as they are. Only 16 of the listed crystals were compared, so the rest are unchecked, as are films of Sb, Bi and compounds.", "properties": {"work of adhesion": {"bar": "missed, with an error in a change of 0.73 J/m² where at most 0.45 was allowed, and 73% of signs right where 80% were needed", "least_change_taken_as_resolved": "0.8 J/m²"}}, "failed": {"a work of adhesion's change between two substrates": "an error in a change of 0.68 J/m², against a bar of 0.45 and 0.60 for predicting no change"}}, "warnings": ["The film is perfectly ordered, and none of its elements is let gather at a face. Its contact angle is only formal."], "work_of_adhesion_J_per_m2": 0.49, "work_to_part_J_per_m2": 0.49, "work_to_part_before_sides_relax_J_per_m2": 0.65, "work_to_part_by_PET_MAD_J_per_m2": 0.27, "given_back_as_sides_relax_J_per_m2": {"film": 0.08, "ceramic": 0.07}, "contact_angle_degrees": 145, "metal_surface_energy_J_per_m2": 2.7, "ceramic_surface_energy_mean_of_both_faces_J_per_m2": 0.36, "first_layer_above_highest_ceramic_atom_angstrom": 2.72, "first_layer_to_nearest_ceramic_atom": {"Al–K": {"least_angstrom": 3.32, "mean_angstrom": 3.77, "film_atoms": 9, "film_atoms_near_the_least": 3, "near_means_within_angstrom": 0.35}, "Al–Cl": {"least_angstrom": 3.35, "mean_angstrom": 3.64, "film_atoms": 9, "film_atoms_near_the_least": 6, "near_means_within_angstrom": 0.35}, "Ru–K": {"least_angstrom": 3.13, "mean_angstrom": 3.76, "film_atoms": 9, "film_atoms_near_the_least": 2, "near_means_within_angstrom": 0.35}, "Ru–Cl": {"least_angstrom": 2.62, "mean_angstrom": 3.36, "film_atoms": 9, "film_atoms_near_the_least": 4, "near_means_within_angstrom": 0.35}}, "in_the_top_angstrom_of_a_cell_of_the_bare_face": "1 Cl and 1 K", "area_angstrom2": 110.0, "film_principal_strains": [-0.0127, -0.0127], "angle_as_laid_between_film_shortest_in_plane_bond_and_face_shortest_repeat_degrees": 15.8, "k_mesh": [3, 2, 1], "electron_barrier_with_HSE06_edges_eV": 2.4, "ceramic_HSE06_gap_on_its_mesh_eV": 6.6, "barrier_range_over_the_middle_atoms_eV": 0.71, "barrier_definition": "The bulk's HSE06 conduction edge, lined up on the electrostatic potential at the slab's middle atoms, less the slab's r²SCAN+rVV10 Fermi level. The range is the span of those atoms' line-ups. That span is between single sites of a thin, relaxed slab, and isn't the mean's error. In 173 test designs the innermost atoms alone moved the mean by at most about 0.25 eV.", "bulk_HSE06_and_r2SCAN_edges_seconds_on_16_CPUs": 6, "crystals": ["RuAl is indexed in Pm-3m, with a = 2.977 Å, as DFT relaxed it. It started from the Crystallography Open Database's entry 1527371, which PET-MAD relaxed first."], "structure_relaxed_by_PET_MAD": {"cell_angstrom": [[8.818, 0.0, 0.0], [0.0, 12.47, 0.0], [0.0, 0.0, 26.945]], "elements": ["K", "K", "K", "K", "Cl", "Cl", "Cl", "Cl", "K", "K", "K", "K", "Cl", "Cl", "Cl", "Cl", "K", "K", "K", "K", "Cl", "Cl", "Cl", "Cl", "K", "K", "K", "K", "Cl", "Cl", "Cl", "Cl", "Al", "Al", "Al", "Al", "Al", "Al", "Al", "Al", "Al", "Ru", "Ru", "Ru", "Ru", "Ru", "Ru", "Ru", "Ru", "Ru", "Al", "Al", "Al", "Al", "Al", "Al", "Al", "Al", "Al", "Ru", "Ru", "Ru", "Ru", "Ru", "Ru", "Ru", "Ru", "Ru", "Al", "Al", "Al", "Al", "Al", "Al", "Al", "Al", "Al", "Ru", "Ru", "Ru", "Ru", "Ru", "Ru", "Ru", "Ru", "Ru", "Al", "Al", "Al", "Al", "Al", "Al", "Al", "Al", "Al", "Ru", "Ru", "Ru", "Ru", "Ru", "Ru", "Ru", "Ru", "Ru"], "positions_angstrom": [[2.203, 3.114, 5.544], [2.203, 9.35, 5.544], [6.612, 3.114, 5.544], [6.612, 9.35, 5.544], [2.207, 12.466, 5.5], [2.207, 6.231, 5.5], [6.616, 12.466, 5.5], [6.616, 6.231, 5.5], [0.0, 0.0, 7.645], [0.0, 6.235, 7.645], [4.409, 0.0, 7.645], [4.409, 6.235, 7.645], [0.0, 3.118, 7.645], [0.0, 9.353, 7.645], [4.409, 3.118, 7.645], [4.409, 9.353, 7.645], [2.064, 3.127, 9.963], [2.335, 9.374, 10.023], [6.432, 3.113, 9.919], [6.782, 9.407, 9.98], [2.19, 0.018, 9.878], [2.217, 6.24, 9.956], [6.603, 0.033, 9.906], [6.627, 6.258, 9.842], [-0.009, 0.388, 12.073], [-0.043, 6.524, 12.052], [4.391, -0.286, 12.073], [4.527, 5.97, 12.055], [8.001, 3.485, 12.437], [9.148, 9.835, 12.376], [3.841, 2.718, 12.41], [4.96, 9.083, 12.382], [10.838, 12.526, 15.142], [6.922, 11.127, 15.139], [11.8, 9.771, 15.172], [9.876, 15.292, 15.172], [5.939, 13.935, 15.146], [8.882, 18.061, 15.218], [13.812, 16.676, 15.17], [7.856, 20.845, 15.162], [12.791, 19.472, 15.206], [13.298, 11.854, 15.156], [9.377, 10.413, 14.928], [5.405, 9.081, 14.932], [12.291, 14.641, 14.928], [8.381, 13.212, 15.153], [11.346, 17.395, 15.127], [7.448, 15.983, 14.945], [10.325, 20.138, 15.13], [6.426, 18.762, 15.122], [12.786, 13.253, 17.193], [8.884, 11.809, 17.191], [13.781, 10.432, 17.196], [11.828, 15.968, 17.185], [7.891, 14.628, 17.197], [10.835, 18.766, 17.226], [6.929, 17.36, 17.192], [9.842, 9.094, 17.184], [5.922, 20.173, 17.185], [11.327, 11.152, 17.234], [7.397, 9.759, 17.225], [12.297, 20.851, 17.245], [10.345, 13.908, 17.233], [6.426, 12.53, 17.237], [9.375, 16.68, 17.248], [5.458, 15.302, 17.23], [8.377, 19.464, 17.25], [13.293, 18.069, 17.248], [10.836, 12.53, 19.34], [6.917, 11.145, 19.34], [11.816, 9.759, 19.34], [9.856, 15.302, 19.34], [5.938, 13.916, 19.34], [8.877, 18.073, 19.34], [13.776, 16.687, 19.34], [7.897, 20.844, 19.34], [12.796, 19.458, 19.34], [13.286, 11.838, 19.34], [9.367, 10.452, 19.34], [5.448, 9.066, 19.34], [12.306, 14.609, 19.34], [8.387, 13.223, 19.34], [11.326, 17.38, 19.34], [7.407, 15.994, 19.34], [10.346, 20.151, 19.34], [6.427, 18.766, 19.34], [12.796, 13.223, 21.445], [8.877, 11.838, 21.445], [13.776, 10.452, 21.445], [11.816, 15.994, 21.445], [7.897, 14.609, 21.445], [10.836, 18.766, 21.445], [6.917, 17.38, 21.445], [9.856, 9.066, 21.445], [5.938, 20.151, 21.445], [11.326, 11.145, 21.445], [7.407, 9.759, 21.445], [12.306, 20.844, 21.445], [10.346, 13.916, 21.445], [6.427, 12.53, 21.445], [9.367, 16.687, 21.445], [5.448, 15.302, 21.445], [8.387, 19.458, 21.445], [13.286, 18.073, 21.445]]}, "structure_relaxed_by_DFT": {"cell_angstrom": [[8.818, 0.0, 0.0], [0.0, 12.47, 0.0], [0.0, 0.0, 26.945]], "elements": ["K", "K", "K", "K", "Cl", "Cl", "Cl", "Cl", "K", "K", "K", "K", "Cl", "Cl", "Cl", "Cl", "K", "K", "K", "K", "Cl", "Cl", "Cl", "Cl", "K", "K", "K", "K", "Cl", "Cl", "Cl", "Cl", "Al", "Al", "Al", "Al", "Al", "Al", "Al", "Al", "Al", "Ru", "Ru", "Ru", "Ru", "Ru", "Ru", "Ru", "Ru", "Ru", "Al", "Al", "Al", "Al", "Al", "Al", "Al", "Al", "Al", "Ru", "Ru", "Ru", "Ru", "Ru", "Ru", "Ru", "Ru", "Ru", "Al", "Al", "Al", "Al", "Al", "Al", "Al", "Al", "Al", "Ru", "Ru", "Ru", "Ru", "Ru", "Ru", "Ru", "Ru", "Ru", "Al", "Al", "Al", "Al", "Al", "Al", "Al", "Al", "Al", "Ru", "Ru", "Ru", "Ru", "Ru", "Ru", "Ru", "Ru", "Ru"], "positions_angstrom": [[2.203, 3.114, 5.544], [2.203, 9.35, 5.544], [6.612, 3.114, 5.544], [6.612, 9.35, 5.544], [2.207, 12.466, 5.5], [2.207, 6.231, 5.5], [6.616, 12.466, 5.5], [6.616, 6.231, 5.5], [0.0, 0.0, 7.645], [0.0, 6.235, 7.645], [4.409, 0.0, 7.645], [4.409, 6.235, 7.645], [0.0, 3.118, 7.645], [0.0, 9.353, 7.645], [4.409, 3.118, 7.645], [4.409, 9.353, 7.645], [2.033, 3.13, 9.969], [2.373, 9.364, 10.042], [6.399, 3.109, 9.937], [6.786, 9.406, 9.971], [2.196, 0.01, 9.895], [2.212, 6.238, 9.953], [6.598, 0.028, 9.919], [6.617, 6.256, 9.851], [-0.023, 0.334, 12.052], [-0.055, 6.517, 12.01], [4.381, -0.241, 12.062], [4.49, 5.991, 12.024], [8.091, 3.446, 12.379], [9.132, 9.759, 12.319], [3.901, 2.786, 12.342], [4.881, 9.117, 12.318], [10.843, 12.526, 15.12], [6.928, 11.138, 15.126], [11.809, 9.767, 15.161], [9.883, 15.291, 15.163], [5.943, 13.92, 15.138], [8.886, 18.061, 15.201], [13.827, 16.683, 15.166], [7.851, 20.837, 15.156], [12.793, 19.471, 15.188], [13.295, 11.843, 15.167], [9.378, 10.394, 14.918], [5.417, 9.086, 14.906], [12.31, 14.651, 14.918], [8.39, 13.215, 15.162], [11.35, 17.385, 15.111], [7.45, 15.971, 14.92], [10.331, 20.144, 15.113], [6.43, 18.759, 15.122], [12.788, 13.254, 17.199], [8.89, 11.804, 17.195], [13.786, 10.426, 17.202], [11.832, 15.969, 17.188], [7.895, 14.628, 17.202], [10.838, 18.764, 17.216], [6.934, 17.359, 17.19], [9.847, 9.088, 17.19], [5.925, 20.169, 17.186], [11.333, 11.15, 17.217], [7.401, 9.758, 17.208], [12.297, 20.847, 17.232], [10.347, 13.906, 17.217], [6.43, 12.527, 17.225], [9.382, 16.679, 17.235], [5.462, 15.299, 17.213], [8.383, 19.462, 17.239], [13.293, 18.069, 17.238], [10.839, 12.529, 19.32], [6.92, 11.143, 19.32], [11.818, 9.757, 19.32], [9.859, 15.3, 19.32], [5.94, 13.914, 19.32], [8.879, 18.071, 19.32], [13.778, 16.685, 19.32], [7.899, 20.842, 19.32], [12.798, 19.456, 19.32], [13.288, 11.836, 19.32], [9.369, 10.45, 19.32], [5.45, 9.065, 19.32], [12.308, 14.607, 19.32], [8.389, 13.221, 19.32], [11.328, 17.378, 19.32], [7.409, 15.992, 19.32], [10.349, 20.149, 19.32], [6.43, 18.764, 19.32], [12.798, 13.221, 21.425], [8.879, 11.836, 21.425], [13.778, 10.45, 21.425], [11.818, 15.993, 21.425], [7.899, 14.607, 21.425], [10.839, 18.764, 21.425], [6.92, 17.378, 21.425], [9.859, 9.065, 21.425], [5.94, 20.149, 21.425], [11.328, 11.143, 21.425], [7.41, 9.757, 21.425], [12.308, 20.842, 21.425], [10.349, 13.914, 21.425], [6.43, 12.528, 21.425], [9.369, 16.685, 21.425], [5.45, 15.3, 21.425], [8.389, 19.456, 21.425], [13.288, 18.071, 21.425]]}, "notes_on_the_results": {"warnings": ["The ceramic's top, from which the height is taken, is at its highest Cl, and 0.32 Å above the bare face's. Of the atoms in its outer 1 Å, 4 of 4 Cl have risen by 0.26 to 0.34 Å. The rest have kept their heights within 0.1 Å."]}, "run_times": ["search of a film's placings with PET-MAD (104 atoms): 58 s on 16 vCPUs (AMD EPYC).", "r²SCAN+rVV10 relaxation of a slab, 5 runs (32 to 104 atoms): 24 to 116 s each on 16 vCPUs (AMD EPYC).", "r²SCAN+rVV10 levels of a slab (104 atoms): 54 s on 16 vCPUs (AMD EPYC)."]}